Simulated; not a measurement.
{"property": "capture of carriers at a defect's level", "host": "monoclinic HfO₂", "formula": "HfO2", "space_group": "P2_1/c", "defect": "Lu on a site of Hf next to an interstitial Cu", "symbol": "Lu_Hf–Cu_i", "level": "(+2/+1)", "series": ["Capture at the levels of Lu_Hf–Cu_i in monoclinic HfO₂", "Capture at the (+2/+1) level of Lu_Hf in monoclinic HfO₂, alone and with a neighbouring defect", "Capture at the (+2/+1) level of Cu_i in monoclinic HfO₂, alone and with a neighbouring defect"], "method": "Every value is calculated by DFT, and not measured, in our plane-wave PAW DFT code. Each is under its method's name: the screened hybrid HSE06; DD-r²SCAN, which is r²SCAN with a share of 1/ε∞ = 0.22 of unscreened exact exchange; the middle-range hybrid HISS; or plain r²SCAN, whose gap is too narrow. The cell has 144 sites, on r²SCAN's lattice, with one mean-value k-point and smooth cutoffs centred on 510 eV (HSE06 and HISS) and 540 eV (DD-r²SCAN and r²SCAN). Each charge's start came from a search of many sites, shapes and spins in r²SCAN and HSE06, on an earlier build. HSE06 relaxed those starts. To find two states that a downhill path joins, one charge's structure is then given the other charge and relaxed. Each method relaxed both states at those spins, and followed each along the line through the minima, with closed shells kept unpolarised. Lower electronic states were searched for at both minima's structures, and not at the other points. The points take a looser SCF tolerance than the default, which moved a test's energy by under 0.2 meV. Where the carrier leaves its orbital on the defect, the difference of the two curves is extended as a straight line. Levels have Kumagai and Oba's correction (Phys. Rev. B 89, 195205), and count from that method's own band edges. The ions beyond the cell are added, as a second vibration that a point charge displaces, to the relaxation energies, Huang–Rhys factors, light, barriers and cross-sections. Cross-sections follow Alkauskas, Yan and Van de Walle (Phys. Rev. B 90, 075202), on each method's anharmonic curves. All take HSE06's electron–phonon coupling with the bands within 26 meV of the edge, uncorrected for the cell's charge, and a point charge's Sommerfeld factor at HSE06's harmonic mean mass. That analysis is by our own code. There is no spin–orbit coupling, dispersion term, vibrational entropy or narrowing of the gap by vibrations.", "lab_check": {"result": "This kind missed most of the marks that were set before it was compared with measurements. Only its levels passed. The figures are HSE06's, mostly for Si, Ge and GaN, and no gate oxide or silicon nitride was checked.", "levels": "Passed in HSE06 and DD-r²SCAN, and missed in the other two. 55 of 57 were found, and missed by 0.13 eV on average (10% of the gap), and by up to 0.67. DD-r²SCAN's missed by 0.13, HISS's by 0.18 and r²SCAN's by 0.28. Differences within a host missed by 0.14 eV, which is 90% of their mean size, though those over 0.2 eV had the right sign in 93% of pairs. The only three in oxides (Ga₂O₃ and ZnO) were all about 0.4 eV too shallow (34 to 71% of their depth). HSE06's gaps of GaN and AlN are 8% too narrow, and the other hybrids' 5 to 16% too wide. Oxides' gaps may be further off.", "relaxation_energies": "Missed. 20 were too large by 0.17 eV on average (53% of the measured mean), as an offset and not a factor, and the other hybrids' were larger still. In GaN about 0.07 eV of that comes from how the measured ones are defined. Changes within a host were good to 28%, and those over 0.1 eV had the right sign in 96% of pairs. Ten phonon energies were 37% too low, largely as they leave out the ions beyond the cell.", "light": "Missed. All 16 energies were too low, by 0.45 eV on average (17%; DD-r²SCAN's missed by 12% and HISS's by 11%) and by up to 1.3 in ZnO, though changes over 0.2 eV within a host all had the right sign. Ten widths in GaN were within 11% on average, but their order was unreliable.", "cross_sections": "Missed badly. 30 of 44 got a value. The 16 that release under three times their relaxation energy were off by a median factor of 10, and by up to 10⁵. The other 14 were off by a median factor of about 6,000, and by up to 10¹⁰ or more, nearly all too low, as were all 7 at attractive centres.", "barriers": "Missed. The cross-sections' own had a value for only 11, which missed by 0.02 eV on average, or as much as their size. Of the 16 classical barriers on the curves, 8 were under 0.1 eV, and the rest were 0.12 to 2.3 eV. So a high barrier or a small cross-section here doesn't show that the real capture is slow."}, "known_error": "A random sample, of 69 levels of 25 defects, was repeated in HSE06 in a cell about twice as large, at one k-point. In gaps over 2 eV the levels moved by 0.3% of the gap on average, the relaxation energies by 1.5% of their mean and the barriers by 5% of theirs. In narrower gaps those were 1.3%, 7% and 27%, the last mostly in a few cases. Cross-sections typically moved under twofold, but at worst by over 10⁵ (in Ge). By the later, fuller set of those repeats, about one in nine distances between the minima, and one in seven Huang–Rhys factors, moved by 10% or more. Searching 26 crossings in all coordinates changed their barriers by about 20% of their mean, and lowered 5 by over 0.1 eV. In a small cell, VASP's HSE06 repeated 172 sums of the two relaxation energies to 0.3% of their mean in the wider gaps, and to 0.5% in the narrower. In one more it ended in another electronic state, and was 55% higher. A barrier that rests on an extended curve is rough. Searching 61 defects again, with three times the random moves, found a lower state at 7 of their 183 stable charges (4%).", "definitions": "Q is the mass-weighted distance along the straight line from the higher charge's minimum (x = 0) to the lower's (x = 1). A charge's relaxation energy is its energy at the other's structure above its own minimum. Its phonon energy is from the cell's curvature along Q about that minimum, and its Huang–Rhys factor counts the phonons in its relaxation. A barrier on the curves is the least classical energy at which the two states meet, with the carrier at its band's edge. Tunnelling or a crossing off the line can make a real activation energy far lower, and a repulsive centre's field adds to it. Marcus's is (released − λ)²/4λ, for the mean relaxation energy λ, where the two are within twofold. A capture is inverted if it releases more than the final charge's relaxation energy. Light's energies are vertical ones, between the level and that band's edge. They're given where they lie in the gap and both charges keep the carrier on the defect, and don't show that it glows. A width is at half height, for a Gaussian. It takes one vibration along the line for all those in the cell, and so is narrower than they would give wherever soft and stiff ones both take part. A cross-section is for direct capture by many phonons alone, into one final structure, and is the coefficient over √(3kT/m), with the density-of-states mass. It leaves out capture through excited or hydrogen-like states, other vibrations, Auger capture and light, so a real one can be far larger. The carrier is taken to be in its band, though many oxides trap holes by themselves. A host's atom between the sites, with an empty site beside it, has sometimes just swung aside by about 1 Å, with its bonds whole. A small v is a vacancy.", "notes_with_values_in_HSE06_unless_they_name_another_method": ["In this host HSE06 traps a hole with no defect, about 0.11 eV from its band's edge. So a defect binds one only by as much as its level is deeper than that."], "band_gap_eV": {"HSE06": 5.72, "DD-r²SCAN": 6.58, "HISS": 6.58, "r²SCAN": 4.59}, "level_above_valence_band_eV": {"HSE06": 0.87, "DD-r²SCAN": 1.17, "HISS": 1.15, "r²SCAN": 0.55}, "distance_between_the_minima_u½Å": {"HSE06": 2.01, "DD-r²SCAN": 2.01, "HISS": 2.02, "r²SCAN": 1.9}, "longest_move_of_an_atom_Å": {"HSE06": 0.11, "DD-r²SCAN": 0.11, "HISS": 0.11, "r²SCAN": 0.1}, "part_of_each_relaxation_energy_from_ions_beyond_the_cell_eV": 0.28, "states": [{"charge": 2, "net_spin_μB": 0, "structure_in_HSE06": "One Cu lies between the sites, with 4 O at 1.80 to 1.82 Å and 2 Hf at 2.58 to 2.59 Å. One Lu lies on a 7-fold site of Hf, with 7 O at 2.14 to 2.31 Å. Those two atoms are 3.03 Å apart.", "relaxation_energy_eV": {"HSE06": 1.01, "DD-r²SCAN": 1.05, "HISS": 1.13, "r²SCAN": 0.8}, "phonon_energy_meV": {"HSE06": 41, "DD-r²SCAN": 42, "HISS": 44, "r²SCAN": 38}, "Huang_Rhys_factor": {"HSE06": 21.0, "DD-r²SCAN": 22.0, "HISS": 23.0, "r²SCAN": 17.0}}, {"charge": 1, "net_spin_μB": 1, "structure_in_HSE06": "One Cu lies between the sites, with 4 O at 1.90 to 1.92 Å and 2 Hf at 2.55 Å. One Lu lies on a 7-fold site of Hf, with 7 O at 2.14 to 2.31 Å. Those two atoms are 2.99 Å apart.", "relaxation_energy_eV": {"HSE06": 1.12, "DD-r²SCAN": 1.16, "HISS": 1.24, "r²SCAN": 0.96}, "phonon_energy_meV": {"HSE06": 40, "DD-r²SCAN": 41, "HISS": 43, "r²SCAN": 38}, "Huang_Rhys_factor": {"HSE06": 24.0, "DD-r²SCAN": 25.0, "HISS": 26.0, "r²SCAN": 21.0}}], "electron_capture": {"reaction": "Lu_Hf–Cu_i(+2) + e⁻ → Lu_Hf–Cu_i(+1)", "centre": "attractive", "energy_released_eV": {"HSE06": 4.85, "DD-r²SCAN": 5.41, "HISS": 5.42, "r²SCAN": 4.04}, "barrier_rests_on_an_extended_curve_in": "r²SCAN", "barrier_on_the_curves_eV": {"HSE06": "over 2.5", "DD-r²SCAN": "over 2.5", "HISS": "over 2.5"}, "Marcus's_barrier_eV": {"HSE06": "over 2.5", "DD-r²SCAN": "over 2.5", "HISS": "over 2.5", "r²SCAN": "over 2.5"}, "emitted_light_eV": {"HSE06": 3.73, "DD-r²SCAN": 4.24, "HISS": 4.18, "r²SCAN": 3.08}, "its_width_at_0_K_eV": {"HSE06": 0.58, "DD-r²SCAN": 0.6, "HISS": 0.62, "r²SCAN": 0.54}, "absorbed_light_that_frees_the_carrier_eV": {"DD-r²SCAN": 6.45, "HISS": 6.55}, "doubts_on_the_cross_section": "In HSE06 the capture releases over three times its relaxation energy, where one vibration gives far too little, and other routes usually take over. An attractive centre often captures much faster through its hydrogen-like states.", "direct_multiphonon_cross_section_at_300_K_cm²": {"HSE06": "under 1e-24", "DD-r²SCAN": "under 1e-24", "HISS": "under 1e-24", "r²SCAN": "under 1e-24"}, "in_HSE06": {"coupling_eV_per_u½Å": 0.0001, "coupling_taken_at": "Lu_Hf–Cu_i(+1)", "Sommerfeld_factor_at_300_K": 21.0}}, "hole_capture": {"reaction": "Lu_Hf–Cu_i(+1) + h⁺ → Lu_Hf–Cu_i(+2)", "centre": "repulsive", "energy_released_eV": {"HSE06": 0.87, "DD-r²SCAN": 1.17, "HISS": 1.15, "r²SCAN": 0.55}, "barrier_on_the_curves_eV": {"HSE06": 0.01, "DD-r²SCAN": 0.0, "HISS": 0.0, "r²SCAN": 0.02}, "Marcus's_barrier_eV": {"HSE06": 0.01, "DD-r²SCAN": 0.0, "HISS": 0.0, "r²SCAN": 0.03}, "emitted_light_eV": {"DD-r²SCAN": 0.13}, "absorbed_light_that_frees_the_carrier_eV": {"HSE06": 1.99, "DD-r²SCAN": 2.34, "HISS": 2.39, "r²SCAN": 1.5}, "direct_multiphonon_cross_section_at_300_K_cm²": {"HSE06": 2.1e-17, "DD-r²SCAN": 2.5e-17, "HISS": 2.6e-17, "r²SCAN": 1.2e-17}, "its_range_among_the_hybrids_in_decades": 0.1, "in_HSE06": {"coupling_eV_per_u½Å": 0.035, "coupling_taken_at": "Lu_Hf–Cu_i(+2)", "Sommerfeld_factor_at_300_K": 0.0014, "coefficient_at_300_K_cm³_per_s": 1.4e-10, "cross_section_cm²": {"150 K": 3.3e-18, "450 K": 4.6e-17}, "its_activation_energy_near_300_K_eV": 0.06}}, "agreement_between_methods": {"the_level_lies": {"in the gap's lower half": "HSE06, DD-r²SCAN, HISS and r²SCAN"}, "the_lower_barrier_on_the_curves_is": {"the hole's": "HSE06, DD-r²SCAN, HISS and r²SCAN"}, "the_electron's_capture_is": {"inverted": "HSE06, DD-r²SCAN, HISS and r²SCAN"}, "the_hole's_capture_is": {"not inverted": "HSE06 and r²SCAN", "inverted": "DD-r²SCAN and HISS"}, "range_of_λ_among_the_hybrids_as_percent_of_its_mean": 11}, "atoms_in_HSE06": {"orbital_that_takes_the_carrier": "By Löwdin's projections at x = 0.5 and one k-point, which can make like atoms differ, it has 37% on Cu1 (mostly d), 14% on O3 (mostly p), 14% on O1 (mostly p), 13% on O2 (mostly p) and 13% on O4 (mostly p), and 1% on the half of the atoms that is furthest from the defect.", "columns": "atom | place at x = 0, in Å from the defect's middle | move to x = 1, in Å | moments at x = 0 and 1, in μB | Bader charges likewise", "nearest_atoms": ["Cu1 | 0.65 1.25 0.55 | -0.01 -0.01 -0.01 | 0.00 0.64 | 1.24 1.09", "Lu1 | -0.65 -1.25 -0.55 | 0.01 0.02 0.00 | 0.00 0.00 | 2.25 2.24", "O1 | 0.21 -0.30 1.35 | -0.04 -0.09 0.06 | 0.00 0.08 | -1.21 -1.32", "O2 | 1.10 2.82 -0.22 | 0.04 0.08 -0.04 | 0.00 0.08 | -1.22 -1.32", "O3 | 0.67 0.50 -1.09 | -0.01 -0.03 -0.10 | 0.00 0.09 | -1.21 -1.32", "O4 | 0.64 2.04 2.19 | 0.01 0.03 0.09 | 0.00 0.08 | -1.22 -1.33", "O5 | 1.21 -2.25 -0.20 | 0.00 -0.01 -0.01 | 0.00 0.00 | -1.36 -1.36", "O6 | -1.31 -2.69 -2.02 | 0.01 0.00 0.00 | 0.00 0.00 | -1.41 -1.41", "O7 | -1.74 -2.75 0.68 | 0.00 -0.01 0.00 | 0.00 0.00 | -1.41 -1.41", "O8 | -1.70 -0.06 -2.19 | -0.03 0.00 -0.01 | 0.00 0.00 | -1.41 -1.41", "O9 | -2.25 -0.01 0.56 | 0.00 0.01 -0.01 | 0.00 0.00 | -1.41 -1.41", "Hf1 | 2.59 1.46 -1.13 | -0.06 0.01 0.00 | 0.00 0.00 | 2.72 2.72", "Hf2 | -1.31 0.99 2.22 | 0.05 -0.01 0.00 | 0.00 0.00 | 2.72 2.72", "O10 | -1.67 2.47 0.69 | 0.01 0.00 0.00 | 0.00 0.00 | -1.41 -1.41", "Hf3 | -0.17 1.06 -3.15 | 0.02 -0.03 0.01 | 0.00 0.01 | 2.79 2.78", "Hf4 | 1.44 1.39 4.25 | -0.01 0.03 -0.01 | 0.00 0.01 | 2.79 2.78"]}, "curves_in_HSE06": {"columns": "x | Q in u½Å | the cell's energy in eV above its own minimum, of Lu_Hf–Cu_i(+2) | of Lu_Hf–Cu_i(+1). Brackets mark a point that the curve leaves out, as one charge's electrons are changing their state there or before it, and a dash one that wasn't obtained.", "points": ["-1.64 | -3.29 | 2.623 | 6.586", "-1.24 | -2.48 | 1.419 | 4.580", "-0.83 | -1.68 | 0.617 | 2.990", "-0.42 | -0.85 | 0.153 | 1.750", "0.00 | 0.00 | 0.000 | 0.837", "0.25 | 0.50 | 0.049 | 0.463", "0.50 | 1.00 | 0.191 | 0.203", "0.75 | 1.51 | 0.419 | 0.050", "1.00 | 2.01 | 0.722 | 0.000", "1.42 | 2.84 | 1.367 | 0.134", "1.89 | 3.79 | 2.220 | 0.591", "2.37 | 4.77 | (3.158) | 1.392", "2.90 | 5.81 | – | 2.590"]}, "host_crystal": {"primitive_cell_Å": ["5.1136 0.0000 -0.0068", "0.0000 5.1816 0.0000", "-0.8647 0.0000 5.2237"], "supercell_matrix": [[-1, 2, -1], [1, 2, 1], [2, -1, -1]], "nearest_image_Å": 12.4, "means_over_directions_in_r²SCAN": {"optical_permittivity": 4.55, "static_permittivity": 17.6, "mean_longitudinal_optical_phonon_meV": 83}, "masses_of_one_band_and_valley_in_HSE06": {"electron": {"density_of_states": 1.6, "harmonic_mean": 1.3}, "hole": {"density_of_states": 3.1, "harmonic_mean": 2.7}}}, "run_times": ["HSE06 relaxation and search for lower electronic states in our DFT code, 3 runs (145 atoms): 32 to 43 s each on one H100.", "HSE06 in our DFT code: both charges' relaxations, the points of both curves, and the searches for lower electronic states (145 atoms): 246 s on one H100.", "HSE06 relaxation of the perfect supercell, and band edges in the primitive cell, in our DFT code (144 atoms): 19 s on one H200.", "HSE06 electron–phonon couplings with the band edges in our DFT code (145 atoms): 167 s on one H100.", "DD-r²SCAN in our DFT code: both charges' relaxations, the points of both curves, and the searches for lower electronic states (145 atoms): 342 s on one H100.", "DD-r²SCAN relaxation of the perfect supercell, and band edges in the primitive cell, in our DFT code (144 atoms): 17 s on one H200.", "HISS in our DFT code: both charges' relaxations, the points of both curves, and the searches for lower electronic states (145 atoms): 492 s on one H100.", "HISS relaxation of the perfect supercell, and band edges in the primitive cell, in our DFT code (144 atoms): 49 s on one H200.", "r²SCAN in our DFT code: both charges' relaxations, the points of both curves, and the searches for lower electronic states (145 atoms): 1,528 s on 32 vCPUs (Intel Xeon 6975P-C).", "r²SCAN relaxation of the perfect supercell, and band edges in the primitive cell, in our DFT code (144 atoms): 20 s on 32 vCPUs (AMD EPYC)."]}